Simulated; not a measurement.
{"formula": "NaSeBr4", "space_group": "P-1", "property": "band gap", "method": {"name": "HSE06, without phonons or spin–orbit coupling", "program": "dft", "known_error": "We have no test on such magnets, and in our tests on 44 magnetic insulators of 3d metals HSE06 missed the measured gap by 0.7 eV on average."}, "notes": ["Whether the gap is direct is judged in the zone of the magnetic cell, which is twice as large as the crystal's primitive cell and folds its bands.", "The remaining notes are on the crystal's structure and ground state.", "r²SCAN+rVV10 can choose the wrong magnetic order, or give one to a crystal that really has none."], "values": {"band_gap_eV": 0.82, "gap_type": "indirect", "least_direct_gap_eV": 1.09, "sizes_of_the_largest_moments_within_atomic_spheres_μB": {"Se": 0.31}}, "structure": {"cell": {"a": 4.25, "b": 6.315, "c": 6.958, "alpha": 101.34, "beta": 91.28, "gamma": 101.2}, "sites": [["Na", "1a", 0, 0, 0], ["Se", "1f", 0.5, 0, 0.5], ["Br", "2i", 0.1716, 0.2568, 0.3959], ["Br", "2i", 0.4238, 0.7521, 0.1523]], "relaxed_in": "r²SCAN+rVV10", "starting_structure": "a calculated one from the Alexandria database"}, "ground_state": {"method": "r²SCAN+rVV10", "program": "dft", "energy_above_hull_meV_per_atom": 58, "band_gap_eV": 0.15, "magnetic_order": "antiferromagnetic"}, "run_times": {"this_property": ["HSE06 single point with band energies, 3 runs (12 atoms, 3×3×3 k-mesh, spin-polarised): from 30 s (bands at 7 k-points) to 63 s (bands at 14 k-points) on 16 vCPUs (Intel Xeon), summing to 2.5 min."]}}